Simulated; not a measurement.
{"formula": "MgZr4Pd5", "space_group": "P4/mmm", "property": "plasma frequency and Fermi velocity", "method": {"name": "r²SCAN", "program": "The DFT code and BoltzTraP2 26.3.1", "known_error": "In our tests on 28 metals, its plasma frequencies missed the measured ones by 13% in the median and were mostly too high, most of all in the magnets Fe and FeSn, at 1.7 and 2.6 times the measured."}, "notes": ["BoltzTraP2 interpolated the bands from 1936 irreducible k-points. The sums over the Fermi surface are at 300 K, without spin–orbit coupling. The plasma frequency is Drude's, unscreened. All electrons are taken to have one mean free path λ, which isn't calculated. Correlations that make electrons heavier are left out."], "values": {"plasma_frequency_eV": 5.2, "rms_fermi_velocity_1e5_m_per_s": 4.63, "resistivity_times_mean_free_path_1e-16_ohm_m2": 9.04, "lowest_plasma_frequency_eV": 4.34, "highest_plasma_frequency_eV": 5.58, "resistivity_times_mean_free_path_along_best_axis_1e-16_ohm_m2": 7.76, "resistivity_times_mean_free_path_along_worst_axis_1e-16_ohm_m2": 13.5}, "structure": {"cell": {"a": 3.251, "c": 17.119}, "sites": [["Mg", "1a", 0, 0, 0], ["Zr", "2g", 0, 0, 0.1918], ["Zr", "2g", 0, 0, 0.3975], ["Pd", "1d", 0.5, 0.5, 0.5], ["Pd", "2h", 0.5, 0.5, 0.0944], ["Pd", "2h", 0.5, 0.5, 0.2953]], "relaxed_in": "r²SCAN", "starting_structure": "a calculated one from the Alexandria database"}, "ground_state": {"method": "r²SCAN", "program": "dft", "energy_above_hull_meV_per_atom": 74, "magnetic_order": "none"}, "notes_on_the_results": {"notes": ["The plasma frequency is 5.58 eV in the ab plane and 4.34 along c, with a root mean square of 5.20. On their own k-mesh, these sums have 0.87 states per eV and atom at the Fermi level.", "The resistivity times λ is 7.76 × 10⁻¹⁶ Ω m² in the ab plane and 13.5 along c, with a harmonic mean of 9.04."]}, "run_times": {"this_property": ["r²SCAN single point with band energies (10 atoms, 288 k-points, bands at 56 k-points): 22 s on 4 vCPUs (AMD EPYC).", "r²SCAN single point with band energies, 9 runs (10 atoms, 288 k-points): from 11 s (bands at 128 k-points) to 33 s (bands at 968 k-points) on 16 vCPUs (AMD EPYC), summing to 3.3 min.", "BoltzTraP2, band interpolation and Boltzmann transport, 5 runs (10 atoms, 10 bands): from 6 s (56 irreducible k-points) to 28 s (1,936 irreducible k-points) on 4 vCPUs (AMD EPYC), summing to 58 s.", "Together these used 58 vCPU-minutes."]}}